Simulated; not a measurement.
{"formula": "Y2IrO6", "space_group": "P4_2/mnm", "property": "magnetic ordering temperature, exchange couplings and magnons", "method": {"name": "r²SCAN linear response, with a classical Monte Carlo", "program": "The DFT code and UppASD 6.0.2", "known_error": "On insulators it came within a fifth of the measured ordering temperature for 10 of 16 in our first test, but within a quarter for only 3 of 11 in a second, where it gave 0.5 to 5 times the measured one."}, "notes": ["The spins are turned slightly, with all the electrons free to relax, and the energy is mapped on E = −Σ J e·e over pairs of unit vectors, so a positive J favours parallel spins.", "The response is on a k-mesh of 64 points, with 372 empty bands and a smearing of 0.05 eV.", "Moments on 4d and 5d elements, here Ir, often shrink when they're turned far, which this model leaves out. Of the insulators on which we first tested this response against measurement, only one had such spins.", "The Curie–Weiss temperature is much rougher than an ordering temperature, and can have the wrong sign where couplings compete.", "A coupling's neighbours are the number of such pairs that an atom of its first site has, on average.", "With the same couplings, quantum spins S would have mean-field and Curie–Weiss temperatures (S + 1)/S times as large as these classical ones.", "An element's sites are numbered as they come in the structure.", "The values leave out spin–orbit coupling.", "The remaining notes are on the crystal's structure and ground state.", "With spin–orbit coupling a gap in r²SCAN is usually too narrow, so it needn't be nearer the real one than the gap without.", "The magnetic orders were compared without spin–orbit coupling, which is strong on Ir, and can change which is lowest.", "r²SCAN can choose the wrong magnetic order, or give one to a crystal that really has none."], "caution": "Some of these results are doubtful; see the notes after them.", "structure": {"cell": {"a": 4.944, "c": 9.927}, "sites": [["Y", "4e", 0, 0, 0.3318], ["Ir", "2a", 0, 0, 0], ["O", "4f", 0.2755, 0.2755, 0], ["O", "8j", 0.3155, 0.3155, 0.3552]], "relaxed_in": "r²SCAN", "starting_structure": "a calculated one from the Alexandria database"}, "values": {"neel_temperature_K": 58, "mean_field_temperature_K": 137, "curie_weiss_temperature_K": -219, "model_keeps_the_order": true, "magnon_bandwidth_meV": 31, "fastest_magnon_speed_km_per_s": 16, "mean_spins_with_what_they_induce_μB": {"Ir": 2.8}, "chief_couplings": [{"pair": "Ir–Ir", "distance_Å": 4.94, "neighbours": 4, "spins": "opposed", "J_meV": -10.0}, {"pair": "Ir–Ir", "distance_Å": 6.07, "neighbours": 8, "spins": "half opposed", "J_meV": -1.4}, {"pair": "Ir–Ir", "distance_Å": 6.99, "neighbours": 2, "spins": "parallel", "J_meV": -2.5}, {"pair": "Ir–Ir", "distance_Å": 6.99, "neighbours": 2, "spins": "parallel", "J_meV": -0.2}]}, "ground_state": {"method": "r²SCAN", "program": "dft", "energy_above_hull_meV_per_atom": 74, "magnetic_order": "antiferromagnetic"}, "notes_on_the_results": {"notes": ["In this calculation it is an insulator. The moments on O1 (0.18 μB) and O2 (0.15 μB) count as induced, and not as spins.", "All of one atom's couplings add up to: Ir +33.9 meV. In such a sum each counts as positive where it favours this order. The model fades them out between 7 and 14 Å, and each sum is of the faded ones, though the chief couplings are given whole. Pairs that the crystal's symmetry relates have different couplings in this order, which no Heisenberg model on a rigid lattice would give. The couplings are therefore averaged, and then add up to: Ir +35.3 meV. In the model, parallel spins lie 46 meV per spin above this order, with the structure held.", "In the model this order is stable against every small turn, so no spiral, canting or other order lies lower. That is for the averaged couplings. With those that were calculated, a small turn lowers this order's energy.", "In one direction its order has next to no stiffness, since its layers or chains are hardly coupled or since couplings cancel, and a lone layer or chain of such spins never quite orders. So the Monte Carlo's figure is only an estimate: the temperature at which the order spreads across the finite sample that was simulated, or across one of its layers. Whether and where the real crystal orders would depend on its anisotropy and on quantum fluctuations, which are left out.", "The magnons are from linear spin-wave theory without anisotropy. The lowest branch's long waves travel at up to 11 km/s. Another branch, with little or no gap, reaches 16 km/s, by the same theory in our own scripts. The second is taken as the magnons' speed.", "The remaining notes are on the crystal's structure and ground state.", "Another structure of this formula, one from Alexandria in space group P2_1/c, lies 36 meV per atom below the crystal.", "The ground state's band edges weren't searched for again with spin–orbit coupling, so its gap with that may be too wide.", "Without a U, the gap in r²SCAN of a compound with moments on an open d shell can be several times too narrow."]}, "run_times": {"this_property": ["r²SCAN single point (36 atoms, 36 k-points, spin-polarised, light settings): 10 s on 16 vCPUs (AMD EPYC).", "r²SCAN single point with exchange couplings (36 atoms, 64 k-points, spin-polarised): 19 min on 16 vCPUs (Intel Xeon).", "UppASD, classical Heisenberg Monte Carlo temperature scan with the model's ground state and spin waves (4 spins and 180 couplings per cell, supercells of some thousands of spins): 45 s on 16 vCPUs (AMD EPYC).", "Together these used 5.3 vCPU-hours."]}}